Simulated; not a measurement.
{"formula": "K2MgH4", "space_group": "I4/mmm", "property": "point defect", "of": {"defect": "Mg on K's site"}, "method": {"name": "DD-RSH-CAM supercell at one k-point, with the atoms held where r²SCAN left them after a search in PBEsol, and corrected for its size", "program": "VASP 6.6.1, with our DFT code for the band gap and the permittivities, and pydefect 0.10.1 for the correction"}, "notes": ["Charges from +1 to −1 were calculated, in a supercell of 63 atoms whose images lie 10.9 Å apart. There, at one mean-value k-point, away from Γ, VASP relaxed 13 defect structures with PBEsol, and then, with r²SCAN, the best at each charge that the defect held. A relaxation stops, often at its first step in the second functional, once it is predicted to gain under 4 meV more in the first or 8 meV in the second, and that gain is counted. One that runs out of steps may have up to 50 meV left. The size correction (after Kumagai and Oba) uses a static permittivity of 6.4 to 7.6 by axis.", "Only the nearest neighbours are listed, so longer bonds may be left out.", "The remaining notes are on the crystal's structure and ground state.", "The gap in r²SCAN is typically 20 to 30% too narrow, by our tests."], "caution": "Some of these results are doubtful; see the notes after them.", "structure": {"cell": {"a": 4.009, "c": 13.529}, "sites": [["K", "4e", 0, 0, 0.3558], ["Mg", "2a", 0, 0, 0], ["H", "4c", 0, 0.5, 0], ["H", "4e", 0, 0, 0.1479]], "relaxed_in": "r²SCAN", "starting_structure": "a measured one, of the deuterated compound, from the Crystallography Open Database"}, "values": {"host_band_gap_eV": 6.11, "stable_charges": [1, 0, -1], "transition_levels": [{"charges": "+1/0", "above_valence_band_eV": 4.32, "below_conduction_band_eV": 1.79}, {"charges": "0/-1", "above_valence_band_eV": 4.47, "below_conduction_band_eV": 1.64}]}, "ground_state": {"method": "r²SCAN", "program": "our DFT code", "energy_above_hull_meV_per_atom": 0, "magnetic_order": "none"}, "notes_on_the_results": {"notes": ["VASP then ran DD-RSH-CAM on three of the defect's structures and on the perfect cell, with the atoms held. Those are the states that were stable in r²SCAN or might become so, and the hybrid hasn't tested any other charge. The valence-band top is the perfect cell's highest level, moved by r²SCAN's step from its k-point to the true top, and the gap of 6.1 eV is DD-RSH-CAM's by our DFT code. DD-RSH-CAM's share of exact exchange falls from 100% at short range to 34% at long range, which is the inverse of the crystal's electronic permittivity, and is half way between at 0.4 Å.", "As the Fermi level rises through the gap, the defect's charge goes from +1 to 0, then −1. (+1/0) lies 4.32 eV above the valence-band top and 1.79 eV below the conduction-band bottom. (0/−1) lies 4.47 eV above the valence-band top and 1.64 eV below the conduction-band bottom.", "Counting from the valence-band top, the study from r²SCAN's energies, in HSE06's gap of 4.5 eV, has (+1/0) at 3.32 eV; (0/−1) at 3.62 eV. That puts (+1/0) 1.20 eV and (0/−1) 0.89 eV below HSE06's conduction-band bottom.", "At a charge of +1, it has 6 H at 1.90 to 2.19 Å, where K had 9 H at 2.80 to 2.83 Å (of which 3 H are now 3.19 to 3.51 Å away), and lies 0.7 Å off the site, and one H atom has moved 1.4 Å towards the defect's site. At a charge of 0, with one unpaired electron and 54% of the atoms' spin on one Mg, it has 5 H at 2.04 to 2.32 Å, where K had 9 H at 2.80 to 2.83 Å (of which 4 H are now 3.00 to 3.50 Å away), and lies 0.7 Å off the site. At a charge of −1, it has 8 H at 2.62 to 3.07 Å, where K had 9 H at 2.80 to 2.83 Å (of which 1 H is now 3.21 Å away).", "The charge 0 is stable by only 0.07 eV, which is within this method's error, so it may not be stable at all."], "on_the_method": {"known_error": "This sort of defect wasn't checked systematically, but donors' levels deeper than 0.1 eV were 0.4 eV from measured ones on average, and anion vacancies' 0.2 eV."}}, "run_times": {"this_property": ["Our DFT code, r²SCAN DFPT permittivity and Born charges with their ground state (7 atoms, 100 k-points, further k-points of its own for the field's response): 11 s on 4 vCPUs (AMD EPYC).", "Our DFT code, RPA@r²SCAN dielectric matrix at one q-point with its ground state (7 atoms, 9 k-points, 976 empty bands, 150 eV screening cutoff): 8 s on 16 vCPUs (AMD EPYC).", "Our DFT code, DD-RSH-CAM single point (7 atoms, 75 k-points): 13 s on 16 vCPUs (Intel Xeon).", "Our DFT code, DD-RSH-CAM's screened stand-in single point with band energies (7 atoms, 75 k-points, bands at 5 k-points): 23 s on 16 vCPUs (AMD EPYC).", "Our DFT code, r²SCAN single point (7 atoms, 100 k-points): 4 s on 4 vCPUs (AMD EPYC).", "Our DFT code, HSE06 single point with band energies (7 atoms, 75 k-points, bands at 5 k-points): 17 s on 16 vCPUs (AMD EPYC).", "Our DFT code, r²SCAN single point with band energies (7 atoms, 147 k-points, bands at 4 k-points): 4 s on 4 vCPUs (AMD EPYC).", "Our DFT code, r²SCAN DFPT Γ-point phonons, permittivity and Born charges with their ground state (7 atoms, 100 k-points, further k-points of its own for the field's response): 17 s on 4 vCPUs (AMD EPYC).", "pydefect, finite-size charge corrections, 13 runs: 2 to 3 s each on 4 vCPUs, summing to 29 s.", "Its runs, timed or not, include those on the perfect crystal, and the semilocal search for the defect's structures."]}}